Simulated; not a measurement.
{"formula": "Na6HCl5", "space_group": "C2/m", "property": "orbital make-up of the electronic states", "method": {"name": "r²SCAN, with Löwdin's projections of the states", "program": "our DFT code", "known_error": "In our tests on 61 crystals, our DFT code and VASP agreed within 0.05 eV on a centre and 1 point on a share nine times in ten, but another choice of orbitals often changes a share by 10 to 60% of itself, and typically moves a centre by 0.1 eV, or by 0.3 for an early metal's d and 0.7 for a metal's p."}, "notes": ["Our DFT code projects the states on free atoms' orbitals, made orthogonal by Löwdin's method, and our own script averages over energy, so counts and shares are approximate.", "A shell's centre is the mean energy of the middle 80% of its filled states, over all its element's atoms, and its marks are the means around their 10% and 90% points. Its count includes its share of the bonds, so a formally empty shell has one too.", "Energies are from the valence-band top, and states are counted down to −12 eV, or −17 for Cl 3p. A shell may have gaps between its marks, so its centre is a mean and needn't be a level. Weight in a distant band can pull a mark far out, and the centre too.", "The shares of the highest filled and the lowest empty state are means over any states that are degenerate with them. Those within 0.3 eV can differ, since a flatter band nearby can outweigh that state.", "The remaining notes are on the crystal's structure and ground state.", "The gap in r²SCAN is typically 20 to 30% too narrow, by our tests."], "caution": "Some of these results are doubtful; see the notes after them.", "values": {"filled_shells": {"H 1s": {"electrons_per_atom": 1.6, "centre_eV": -0.09, "lower_mark_eV": -0.5, "upper_mark_eV": 0.0}, "Cl 3p": {"electrons_per_atom": 5.8, "centre_eV": -2.24, "lower_mark_eV": -3.0, "upper_mark_eV": -1.6}}, "shares_within_0.3_eV_of_the_valence_band_top_percent": {"H 1s": 75, "Cl 3p": 11, "the rest": 14}, "shares_within_0.3_eV_of_the_conduction_band_bottom_percent": {"Cl 3p": 4, "H 1s": 4, "the rest": 91}, "shares_of_the_highest_filled_state_percent": {"H 1s": 75, "Cl 3p": 12, "the rest": 13}, "shares_of_the_lowest_empty_state_percent": {"H 1s": 6, "Cl 3p": 2, "the rest": 91}}, "structure": {"cell": {"a": 6.765, "b": 11.719, "c": 6.756, "beta": 109.48}, "sites": [["Na", "4i", 0.2362, 0, 0.7604], ["Na", "8j", 0.2399, 0.1589, 0.2425], ["H", "2a", 0, 0, 0], ["Cl", "2d", 0, 0.5, 0.5], ["Cl", "4g", 0, 0.3332, 0], ["Cl", "4h", 0, 0.1676, 0.5]], "relaxed_in": "r²SCAN", "starting_structure": "a calculated one from the Alexandria database"}, "ground_state": {"method": "r²SCAN", "program": "our DFT code", "energy_above_hull_meV_per_atom": 21, "magnetic_order": "none"}, "notes_on_the_results": {"notes": ["The rest of the states lies in shells that aren't named, such as most elements' outer s, or in no orbital, as between the atoms. At the conduction-band bottom it is so large that the named shells are a poor description. Most metals' empty p shells aren't projected on, so their neighbours' counts and shares take in part of that weight."]}, "run_times": {"this_property": ["Our DFT code, r²SCAN single point with density of states (12 atoms, 100 k-points, 900-point k-mesh for the density of states): 26 s on 16 vCPUs (Intel Xeon)."]}}